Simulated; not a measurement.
{"formula": "IrAl3", "space_group": "P6_3/mmc", "property": "lattice thermal conductivity", "of": {"temperature_K": 300}, "method": {"name": "the phonons' Boltzmann equation with three-phonon, four-phonon and isotope scattering but none by electrons, and wave-like tunnelling between branches, on forces from r²SCAN", "program": "The DFT code, phono3py 4.13 and FourPhonon 1.3, with our own scripts for the force constants", "known_error": "In our test on six metals, against the lattice's part in published calculations that have the electrons' scattering, three came within 15% and three were about 2 to 4 times too high, and four carbides and nitrides that we checked for their high values were 4 to 9 times too high."}, "notes": ["The conductivity is a mean over directions, for the perfect lattice as it is at 0 K, whether or not that survives to this temperature.", "The force constants were fitted to the forces in 78 randomly displaced supercells, without the long-range forces of Born charges, which need a gap.", "In r²SCAN the crystal has no gap, or one of under 0.1 eV. Heat that electrons carry, which is most of a good metal's, is left out, and so is their scattering of phonons. In our test, InAs, InSb and black phosphorus, whose calculated gaps are under 0.1 eV, came within 13% of their measured conductivities. Cu, TiC and θ-TaN came within 15% of the lattice's part in published calculations that have that scattering, but W was 4 times as high. Al was about 2 to 3.5 times as high as published even without it.", "The strongest bonds set the cubic forces' share, which says little of a loosely held atom.", "The carriers' medians are weighted by the heat that each mode carries, and that of the free path needn't be the product of the other two. These medians follow whichever modes still carry the heat, so more scattering can raise them.", "Branches are counted from the lowest at each wavevector.", "The phonons' mesh has 1,183 wavevectors, and a listed mode's share of the heat is that of all its equivalent wavevectors together. The modes nearest Γ also stand for the longer waves that the mesh misses, so their shares, and those of the lowest frequencies, depend on the mesh.", "Tunnelling between branches is in the conductivity, and is left out of the shares of the heat and of the medians. Tunnelling isn't calculated again for any figure in grains, with one isotope or without four-phonon scattering.", "The grains' walls are taken to scatter every phonon.", "The heat capacity and the diffusivity too are the vibrations' alone.", "The supercells' electrons are smeared by 0.2 eV, which weakens any anomaly that comes from the Fermi surface.", "Wavevectors q are in the reciprocal axes of the conventional cell.", "The values leave out spin–orbit coupling."], "values": {"conductivity_W_per_m_K": 5.2, "conductivity_by_axis_W_per_m_K": {"a": 5.0, "b": 5.0, "c": 5.6}, "isotopically_pure_conductivity_W_per_m_K": 5.2, "conductivity_in_100_nm_grains_W_per_m_K": 4.1, "lattice_thermal_diffusivity_mm2_per_s": 2.2, "isochoric_heat_capacity_MJ_per_m3_K": 2.37, "heat_carriers": {"median_free_path_nm": 13, "median_speed_km_per_s": 2.7, "median_lifetime_ps": 5.1, "percent_of_heat_capacity_that_carries_half_the_heat": 2.3}, "frequency_below_which_heat_is_carried_cm-1": {"50%": 80, "90%": 174}, "percent_of_heat_by_frequency_cm-1": {"0 to 50": 24, "50 to 100": 44, "100 to 150": 20, "150 to 200": 4, "200 to 250": 2, "250 to 300": 2, "over 300": 4}, "percent_of_heat_by_branch": {"1": 16, "2": 23, "3": 22, "4": 9, "5": 12, "6": 4, "7 to 24": 15}, "modes_that_carry_the_most_heat": [{"branch": 3, "at": "q = (1/13, 0, 1/7)", "equivalent_wavevectors": 12, "frequency_cm-1": 52, "speed_km_per_s": 5.2, "lifetime_ps": 20, "percent_of_heat": 6.0}, {"branch": 3, "at": "q = (1/13, 0, 0)", "equivalent_wavevectors": 6, "frequency_cm-1": 41, "speed_km_per_s": 5.7, "lifetime_ps": 18, "percent_of_heat": 3.7}, {"branch": 2, "at": "q = (1/13, 0, 0)", "equivalent_wavevectors": 6, "frequency_cm-1": 20, "speed_km_per_s": 2.8, "lifetime_ps": 56, "percent_of_heat": 2.9}, {"branch": 2, "at": "q = (1/13, 0, 1/7)", "equivalent_wavevectors": 12, "frequency_cm-1": 37, "speed_km_per_s": 3.9, "lifetime_ps": 17, "percent_of_heat": 2.7}, {"branch": 5, "at": "q = (1/13, 0, 2/7)", "equivalent_wavevectors": 12, "frequency_cm-1": 83, "speed_km_per_s": 5.2, "lifetime_ps": 11, "percent_of_heat": 2.6}, {"branch": 3, "at": "q = (0, 0, 1/7)", "equivalent_wavevectors": 2, "frequency_cm-1": 42, "speed_km_per_s": 6.6, "lifetime_ps": 26, "percent_of_heat": 2.4}, {"branch": 2, "at": "q = (1/13, 1/13, 1/7)", "equivalent_wavevectors": 12, "frequency_cm-1": 48, "speed_km_per_s": 3.9, "lifetime_ps": 11, "percent_of_heat": 1.5}, {"branch": 2, "at": "q = (2/13, 1/13, 1/7)", "equivalent_wavevectors": 24, "frequency_cm-1": 60, "speed_km_per_s": 3.3, "lifetime_ps": 7.8, "percent_of_heat": 1.4}], "heat_capacity_weighted_anharmonic_linewidth_percent_of_frequency": 2.8, "cubic_forces_at_classical_thermal_displacements_percent_of_harmonic": 16, "four_phonon_percent_of_heat_carrying_phonons_scattering": 5, "tunnelling_percent_of_conductivity": 6}, "structure": {"cell": {"a": 4.271, "c": 7.743}, "sites": [["Ir", "2c", "1/3", "2/3", 0.25], ["Al", "2b", 0, 0, 0.25], ["Al", "4f", "1/3", "2/3", 0.5798]], "relaxed_in": "r²SCAN", "starting_structure": "a calculated one from the Materials Project"}, "ground_state": {"method": "r²SCAN", "program": "dft", "energy_above_hull_meV_per_atom": 0, "magnetic_order": "none"}, "notes_on_the_results": {"notes": ["The conductivity would be 5% higher without four-phonon scattering, and unchanged in the relaxation-time approximation.", "Our own correction for the longest sound waves, which phono3py's mesh samples poorly, gives 9% of the conductivity.", "A separate calculation of its harmonic spectrum, by frozen waves, found no imaginary mode at its own wavevectors."]}, "run_times": {"this_property": ["Drawing of randomly displaced supercells: 1 s on 4 vCPUs (AMD EPYC).", "r²SCAN single point, 82 runs: from 6 s (24 atoms, 54 k-points) to 41 s (40 atoms, 48 k-points) on 16 vCPUs, summing to 22 min.", "phono3py and FourPhonon, phonon Boltzmann transport with three-phonon scattering and randomly sampled four-phonon processes, after a fit of force constants to given forces (8 atoms, 1,183 three-phonon q-points): 96 s on 16 vCPUs (Intel Xeon).", "Together these used 6.3 vCPU-hours."]}}